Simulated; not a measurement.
{"material": "amorphous SiO₂/largely crystalline HfO₂ with an oxide layer of 75% Sn and 25% Nb", "family": "dipole layers between amorphous silica and largely crystalline hafnia", "design": {"dopant": "Sn", "codopant": "Nb", "share": 25}, "added_cations_1e14_per_cm2": {"Nb": 1.81, "Sn": 5.44}, "method": "Learned potentials made this structure. NEP89 quenched the two films, and PET-MAD relaxed them, and then, with every mass set to 25 u, melted the middle of the stack at 5000 K, held it at 3200 K for 4.5 ps, cooled it to 1400 K in 9 ps and then to 100 K, and relaxed it. r²SCAN at 500 eV (PAW, Γ point, dipole correction) then relaxed it for up to 12 steps, towards 0.12 eV/Å. Atoms tagged 0 stayed where the potentials put them, and those tagged 2 moved as one body. The undoped stacks' and crystalline oxides' values were calculated beforehand in the DFT code, with the same PAW files. A threshold shift is the vacuum step of a blank, which is the same stack with a layer of HfO₂, less this stack's.", "check_against_measurements": "This method missed its check: for six elements, differences between mean shifts were 0.32 V off, where 0.25 was allowed and predicting no change gives 0.44. That supports a large change's direction, and not its size. The other quantities are unchecked. No measured shift was compared for Nb. No measured shift was compared for Sn.", "limits": "There is no silicon channel, gate metal or fixed charge, and the layer was put at the interface by hand. The potentials have no explicit long-range electrostatics. PET-MAD's energies favour large dipoles more than r²SCAN's do, so it probably exaggerates differences between layers. The slab's free faces can set its gap. The melt's height is fixed by an assumed volume for each oxide, which the added thickness mostly repeats.", "note": "This is one small glass. Its step scatters from glass to glass by 0.6 to 1.2 V, depending on the layer, so only the mean of many is a prediction. A state's shares are as the DFT code divides it among the atoms, and another division would give other shares.", "zero_of_the_shifts": "The blank only adds HfO₂ to HfO₂, which should shift nothing, yet its vacuum step lies 0.26 ± 0.05 V from that of the stack with no layer, for an unknown cause. So the zero of these shifts is unsure by about that much, and those from the blank were mostly more negative than the measured ones. This layer's mean shift is negative from the blank and positive from the stack with no layer, so the calculation doesn't show which way it moves a threshold.", "threshold_shift_of_all_cells_V": {"mean": -0.129, "standard_error": 0.076, "cells": 112, "mean_from_the_stack_with_no_layer": 0.129}, "r2SCAN": {"vacuum_step_hafnia_less_silica_eV": -1.306, "slab_gap_eV": 2.914, "highest_filled_state_shares": {"O": 0.94, "Si": 0.0, "Hf": 0.05, "Sn": 0.0, "Nb": 0.0}, "lowest_empty_state_shares": {"O": 0.57, "Si": 0.03, "Hf": 0.05, "Sn": 0.32, "Nb": 0.03}, "threshold_shift_V": 0.356, "largest_force_left_eV_per_angstrom": 0.072, "dopants": {"Nb": {"effective_coordination_number": 5.31, "oxygen_bond_angstrom": 1.962, "share_of_its_oxygens_on_Si": 0.42, "share_of_its_oxygens_on_Hf": 0.42}, "Sn": {"effective_coordination_number": 4.75, "oxygen_bond_angstrom": 2.027, "share_of_its_oxygens_on_Si": 0.38, "share_of_its_oxygens_on_Hf": 0.58}}, "Si_O_Si_bridges": 40, "oxygens_on_one_Si": 16, "O_O_bonds": 0}, "structure_from_the_learned_potentials": {"cell_angstrom": [10.5, 10.5, 29.0], "elements": "O O O O Si O O Si O O O Si O O Si O O Si O O O O O O O O O O Si O Si O Si O O Si O Si O O O O Si O Si O O Si O O Si Si Si O O Si O O O O O Si Si O Si Si O Si Si Si O O O O O O O O O O Hf Hf Hf Hf Hf O Hf O O Hf Hf O O O O O O O O Hf O O O Hf Hf O Hf O O Hf Hf O Hf O O Hf O O O O O O Hf O O Hf Hf Hf O O Hf Hf Hf O Hf O O O O O O O O O O O O O O O O Sn O O O O O Nb O O Nb O O Sn Sn Sn Sn O Sn", "tags": "0100001010110000100011001011011001110111011010101010100011111110001101102121212122212111221212222211221212211112222121111221121121112222111112211111111111111111111111111", "positions_angstrom": [[1.927, 1.31, 7.454], [8.917, 1.698, 13.986], [3.949, 4.829, 5.683], [0.362, 1.265, 5.333], [1.901, 1.433, 5.821], [4.692, 8.739, 5.199], [0.006, 5.531, 15.342], [2.369, 4.428, 5.813], [2.038, 4.382, 11.252], [0.579, 6.617, 7.257], [9.868, 10.212, 11.3], [0.406, 6.713, 14.343], [9.398, 4.539, 7.034], [5.057, 4.369, 7.884], [8.849, 8.543, 5.879], [2.846, 0.21, 5.307], [9.023, 3.039, 16.342], [0.757, 1.27, 8.571], [10.086, 7.746, 5.158], [2.122, 8.178, 5.678], [9.656, 0.457, 16.2], [10.167, 3.426, 11.745], [7.41, 8.107, 5.246], [7.438, 3.297, 8.259], [5.493, 2.415, 9.73], [5.612, 6.641, 6.492], [4.321, 8.084, 9.41], [1.89, 8.802, 10.924], [5.364, 5.053, 6.453], [3.234, 6.674, 11.279], [7.124, 6.042, 10.695], [6.166, 9.104, 7.317], [8.04, 3.655, 6.782], [3.828, 5.374, 13.291], [0.151, 4.91, 9.397], [8.676, 8.117, 9.036], [9.86, 1.13, 7.766], [2.251, 8.955, 14.959], [4.61, 1.137, 11.742], [0.898, 2.471, 9.62], [2.357, 2.89, 5.26], [8.008, 9.476, 9.587], [8.204, 9.999, 11.124], [6.804, 4.389, 5.972], [2.539, 5.568, 12.229], [1.598, 4.3, 7.269], [5.421, 3.56, 16.406], [5.981, 8.136, 6.009], [7.184, 0.772, 11.145], [1.528, 5.65, 5.058], [5.66, 1.026, 10.551], [9.491, 1.085, 6.179], [6.056, 3.7, 8.995], [8.904, 10.156, 5.727], [3.611, 9.394, 7.505], [0.962, 7.053, 5.74], [7.85, 8.85, 12.182], [0.96, 10.347, 9.254], [10.129, 8.054, 9.791], [2.842, 9.265, 16.435], [6.349, 4.772, 10.158], [8.622, 1.631, 15.615], [3.418, 8.223, 10.768], [8.875, 8.168, 7.453], [4.966, 9.235, 8.396], [0.256, 5.11, 7.772], [4.341, 8.923, 11.888], [0.672, 3.803, 10.518], [3.306, 9.262, 5.905], [0.456, 9.339, 10.376], [5.312, 10.432, 9.403], [8.444, 2.309, 5.959], [2.598, 6.582, 23.88], [9.674, 0.065, 20.349], [2.594, 1.333, 23.883], [8.397, 5.866, 11.694], [6.096, 9.022, 23.938], [7.845, 10.33, 18.449], [4.343, 1.372, 21.928], [3.235, 1.595, 16.537], [9.597, 5.211, 22.408], [4.346, 2.626, 23.512], [0.847, 7.874, 23.51], [6.07, 4.25, 18.237], [7.845, 7.875, 23.51], [5.6, 8.387, 16.981], [0.732, 6.532, 19.552], [6.446, 7.961, 19.872], [7.845, 1.375, 21.928], [0.846, 2.624, 23.511], [1.403, 0.924, 16.437], [2.597, 9.023, 23.942], [9.733, 7.453, 13.521], [0.848, 4.096, 22.122], [0.842, 1.374, 21.926], [2.597, 3.774, 23.94], [9.595, 6.579, 23.88], [7.843, 6.625, 21.925], [2.356, 2.7, 19.988], [0.773, 1.334, 19.719], [6.094, 6.582, 23.88], [9.596, 3.77, 23.933], [9.576, 7.798, 19.039], [2.599, 10.461, 22.413], [0.272, 3.973, 16.534], [6.096, 1.333, 23.883], [6.096, 5.211, 22.409], [4.736, 0.295, 14.657], [9.523, 5.534, 20.324], [7.962, 6.602, 19.713], [4.129, 1.453, 19.833], [7.846, 9.348, 22.122], [6.096, 10.462, 22.413], [9.597, 9.019, 23.934], [6.097, 3.773, 23.937], [8.108, 1.396, 19.853], [4.344, 6.623, 21.923], [0.907, 2.538, 15.095], [4.118, 8.487, 19.041], [2.635, 0.217, 20.255], [6.172, 5.382, 20.205], [4.346, 4.096, 22.123], [4.346, 7.873, 23.51], [4.307, 5.754, 18.253], [8.44, 8.239, 16.497], [7.847, 2.626, 23.511], [6.933, 7.105, 16.075], [5.951, 9.545, 18.616], [4.346, 9.346, 22.124], [4.456, 3.281, 18.975], [2.626, 4.182, 18.639], [4.627, 6.81, 19.94], [9.598, 10.461, 22.411], [0.85, 9.347, 22.124], [2.597, 5.211, 22.41], [7.846, 4.098, 22.121], [5.953, 0.352, 20.298], [0.655, 4.908, 18.377], [0.699, 10.354, 18.115], [7.286, 5.925, 17.842], [1.12, 2.427, 17.775], [9.596, 1.329, 23.883], [0.845, 6.622, 21.926], [9.687, 2.511, 19.72], [0.975, 7.98, 15.199], [7.106, 2.816, 18.903], [5.034, 0.726, 17.936], [7.702, 5.96, 14.582], [6.379, 7.984, 14.199], [3.201, 8.054, 14.092], [1.889, 7.249, 18.149], [4.79, 7.457, 13.167], [4.682, 6.358, 15.721], [1.889, 10.479, 14.472], [7.039, 1.318, 15.871], [1.824, 1.661, 12.372], [4.217, 2.714, 14.374], [5.074, 1.506, 16.027], [7.663, 6.896, 9.417], [2.485, 4.454, 16.519], [7.956, 7.11, 13.104], [1.338, 6.068, 13.17], [2.617, 5.594, 20.228], [3.989, 4.518, 15.226], [3.638, 7.57, 17.197], [0.148, 2.197, 13.226], [9.466, 9.413, 17.701], [6.165, 6.729, 11.848], [3.467, 1.12, 13.299]]}, "structure_after_r2SCAN": {"cell_angstrom": [10.5, 10.5, 29.0], "elements": "O O O O Si O O Si O O O Si O O Si O O Si O O O O O O O O O O Si O Si O Si O O Si O Si O O O O Si O Si O O Si O O Si Si Si O O Si O O O O O Si Si O Si Si O Si Si Si O O O O O O O O O O Hf Hf Hf Hf Hf O Hf O O Hf Hf O O O O O O O O Hf O O O Hf Hf O Hf O O Hf Hf O Hf O O Hf O O O O O O Hf O O Hf Hf Hf O O Hf Hf Hf O Hf O O O O O O O O O O O O O O O O Sn O O O O O Nb O O Nb O O Sn Sn Sn Sn O Sn", "tags": "0100001010110000100011001011011001110111011010101010100011111110001101102121212122212111221212222211221212211112222121111221121121112222111112211111111111111111111111111", "positions_angstrom": [[1.927, 1.31, 7.454], [9.027, 1.392, 13.786], [3.949, 4.829, 5.683], [0.362, 1.265, 5.333], [1.901, 1.433, 5.821], [4.692, 8.739, 5.199], [0.015, 5.349, 15.263], [2.369, 4.428, 5.813], [2.12, 4.341, 11.126], [0.579, 6.617, 7.257], [9.928, 10.304, 11.308], [0.457, 6.522, 14.278], [9.398, 4.539, 7.034], [5.057, 4.369, 7.884], [8.849, 8.543, 5.879], [2.846, 0.21, 5.307], [9.16, 2.768, 16.118], [0.757, 1.27, 8.571], [10.086, 7.746, 5.158], [2.122, 8.178, 5.678], [9.806, 0.188, 16.0], [10.28, 3.387, 11.763], [7.41, 8.107, 5.246], [7.438, 3.297, 8.259], [5.499, 2.436, 9.721], [5.612, 6.641, 6.492], [4.324, 8.175, 9.513], [1.877, 8.794, 10.976], [5.364, 5.053, 6.453], [3.276, 6.662, 11.31], [7.108, 6.088, 10.593], [6.166, 9.104, 7.317], [8.04, 3.655, 6.782], [3.967, 5.138, 13.129], [0.15, 4.913, 9.394], [8.681, 8.179, 9.03], [9.86, 1.13, 7.766], [2.331, 8.681, 14.912], [4.674, 1.054, 11.645], [0.888, 2.468, 9.6], [2.357, 2.89, 5.26], [8.089, 9.579, 9.553], [8.264, 10.063, 11.105], [6.804, 4.389, 5.972], [2.641, 5.447, 12.175], [1.598, 4.3, 7.269], [5.586, 3.273, 16.19], [5.981, 8.136, 6.009], [7.25, 0.831, 11.116], [1.528, 5.65, 5.058], [5.736, 1.035, 10.482], [9.491, 1.085, 6.179], [6.058, 3.708, 8.98], [8.904, 10.156, 5.727], [3.611, 9.394, 7.505], [0.962, 7.053, 5.74], [7.948, 8.86, 12.109], [0.987, 10.34, 9.243], [10.118, 8.088, 9.82], [2.972, 9.04, 16.345], [6.328, 4.81, 10.111], [8.757, 1.346, 15.419], [3.404, 8.23, 10.862], [8.875, 8.168, 7.453], [4.966, 9.235, 8.396], [0.256, 5.11, 7.772], [4.224, 8.91, 12.098], [0.703, 3.802, 10.489], [3.306, 9.262, 5.905], [0.477, 9.364, 10.386], [5.411, 10.457, 9.325], [8.444, 2.309, 5.959], [2.821, 6.285, 23.645], [9.883, -0.247, 20.109], [2.817, 1.036, 23.648], [8.426, 5.879, 11.512], [6.319, 8.725, 23.704], [8.048, 10.009, 18.216], [4.566, 1.075, 21.694], [3.396, 1.37, 16.499], [9.82, 4.914, 22.174], [4.569, 2.328, 23.278], [1.07, 7.577, 23.275], [6.286, 3.932, 18.022], [8.068, 7.578, 23.275], [5.769, 8.092, 16.783], [0.948, 6.236, 19.323], [6.664, 7.644, 19.637], [8.068, 1.078, 21.693], [1.069, 2.327, 23.276], [1.572, 0.696, 16.254], [2.82, 8.725, 23.707], [9.865, 7.307, 13.379], [1.071, 3.799, 21.887], [1.065, 1.076, 21.692], [2.82, 3.476, 23.705], [9.818, 6.282, 23.646], [8.066, 6.327, 21.691], [2.559, 2.397, 19.7], [0.967, 1.048, 19.495], [6.317, 6.284, 23.646], [9.819, 3.473, 23.699], [9.787, 7.491, 18.788], [2.822, 10.164, 22.179], [0.404, 3.716, 16.327], [6.319, 1.035, 23.648], [6.319, 4.914, 22.175], [4.82, -0.023, 14.534], [9.746, 5.245, 20.093], [8.181, 6.298, 19.486], [4.328, 1.166, 19.594], [8.069, 9.05, 21.888], [6.319, 10.164, 22.178], [9.82, 8.722, 23.699], [6.32, 3.476, 23.702], [8.312, 1.08, 19.628], [4.567, 6.325, 21.689], [1.045, 2.285, 14.878], [4.316, 8.184, 18.855], [2.844, -0.073, 20.026], [6.394, 5.07, 19.964], [4.569, 3.798, 21.888], [4.569, 7.576, 23.276], [4.52, 5.464, 17.994], [8.617, 7.944, 16.285], [8.07, 2.328, 23.276], [7.115, 6.795, 15.91], [6.162, 9.246, 18.426], [4.569, 9.048, 21.889], [4.676, 3.022, 18.799], [2.837, 3.897, 18.377], [4.834, 6.488, 19.703], [9.821, 10.163, 22.176], [1.073, 9.05, 21.889], [2.82, 4.913, 22.175], [8.069, 3.8, 21.887], [6.172, 0.047, 20.072], [0.86, 4.619, 18.167], [0.883, 10.079, 17.889], [7.506, 5.604, 17.617], [1.21, 2.171, 17.552], [9.82, 1.031, 23.648], [1.068, 6.324, 21.691], [9.878, 2.213, 19.536], [0.999, 7.797, 15.156], [7.313, 2.48, 18.646], [5.242, 0.416, 17.733], [7.796, 5.777, 14.316], [6.537, 7.894, 14.12], [3.274, 7.624, 14.206], [2.105, 6.912, 17.889], [4.892, 7.317, 13.203], [4.936, 6.047, 15.476], [2.027, 10.168, 14.309], [7.176, 1.038, 15.679], [1.914, 1.36, 12.214], [4.289, 2.374, 14.226], [5.219, 1.219, 15.85], [7.598, 7.002, 9.349], [2.635, 4.194, 16.265], [8.064, 7.079, 12.968], [1.456, 5.856, 13.178], [2.844, 5.302, 19.984], [4.167, 4.221, 15.003], [3.84, 7.309, 16.988], [0.24, 1.92, 13.024], [9.676, 9.115, 17.458], [6.194, 6.788, 11.759], [3.541, 0.744, 13.15]]}, "run_times": ["melt and quench of 2 cells with the learned potential PET-MAD, 64 runs (169 atoms): 3,264 to 5,570 s each on 4 vCPUs (AMD EPYC, Intel Xeon).", "r²SCAN relaxation, 126 runs (169 atoms): 157 to 1,310 s each on 16 vCPUs (AMD EPYC, Intel Xeon).", "HSE06 single point, 3 runs (169 atoms): 434 to 859 s each on 16 vCPUs (AMD EPYC, Intel Xeon)."]}